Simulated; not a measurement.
{"formula": "W7MoSe16", "space_group": "P-6m2", "property": "point defect", "of": {"defect": "Nb on Mo's site"}, "method": {"name": "DD-RSH-CAM supercell at one k-point, with the atoms held where r²SCAN+rVV10 left them after a search in PBEsol, and corrected for its size", "program": "VASP 6.6.1, with our DFT code for the band gap and the permittivities, and pydefect 0.10.1 for the correction", "known_error": "Four deep acceptors' levels were 0.4 to 1.2 eV deeper than measured."}, "notes": ["Charges from +1 to −1 were calculated, in a supercell of 72 atoms whose images lie 11.4 Å apart. There, at one mean-value k-point, away from Γ, VASP relaxed seven defect structures with PBEsol, and then, with r²SCAN+rVV10, the best at each charge that the defect held. A relaxation stops, often at its first step in the second functional, once it is predicted to gain under 4 meV more in the first or 8 meV in the second, and that gain is counted. One that runs out of steps may have up to 50 meV left. The size correction (after Kumagai and Oba) uses a static permittivity of 6.4 to 14.8 by axis.", "Where Nb has a partly filled d or f shell, its levels are less sure, since its structures and spins are r²SCAN's, and a hybrid too can misplace such a shell.", "Only the nearest neighbours are listed, so longer bonds may be left out."], "caution": "Some of these results are doubtful; see the notes after them.", "values": {"host_band_gap_eV": 1.47, "stable_charges": [0, -1], "transition_levels": [{"charges": "0/-1", "above_valence_band_eV": null, "below_conduction_band_eV": null}]}, "structure": {"cell": {"a": 6.602, "c": 13.143}, "sites": [["W", "1a", 0, 0, 0], ["W", "3j", 0.5, 0.5, 0], ["W", "3k", 0.8327, 0.1673, 0.5], ["Mo", "1d", "1/3", "2/3", 0.5], ["Se", "2g", 0, 0, 0.3737], ["Se", "2h", "1/3", "2/3", 0.1267], ["Se", "6n", 0.5001, 0.4999, 0.3734], ["Se", "6n", 0.8333, 0.1667, 0.1267]], "relaxed_in": "r²SCAN+rVV10", "starting_structure": "an ordered model of a disordered alloy, made by putting other elements into a structure from the Materials Project or the Crystallography Open Database and relaxing it with the learned potential PET-OMat"}, "ground_state": {"method": "r²SCAN+rVV10", "program": "our DFT code", "energy_above_hull_meV_per_atom": 0, "magnetic_order": "none"}, "notes_on_the_results": {"notes": ["VASP then ran DD-RSH-CAM on two of the defect's structures and on the perfect cell, with the atoms held. Those are the states that were stable in r²SCAN or might become so, and the hybrid hasn't tested any other charge. The valence-band top is the perfect cell's highest level, moved by r²SCAN's step from its k-point to the true top, and the gap of 1.5 eV is DD-RSH-CAM's by our DFT code. These values leave out spin–orbit coupling, which narrows the ground state's gap by 0.07 eV. DD-RSH-CAM's share of exact exchange falls from 100% at short range to 8% at long range, which is the inverse of the crystal's electronic permittivity, and is half way between at 0.4 Å. Where a band edge is made of d levels whose shell isn't full, DD-RSH-CAM's gap can be far too wide: by 1 to 3 eV in the monoxides from MnO to NiO (Liu et al., 2020, J. Phys.: Condens. Matter 32, 015502). In our tests it is 0.7 eV too wide in TiO₂, whose shell is empty, and in LiCoO₂, whose cobalt has no moment, it is 6.5 eV where HSE06 gives 4.2.", "A carrier is widely spread in the hybrid. In so small a cell its exchange with itself and the size correction then make its level too deep, so that isn't settled. In our tests such acceptors came out 0.15 to 0.35 eV deeper than measured.", "As the Fermi level rises through the gap, the defect's charge goes from 0 to −1. (0/−1) isn't settled, and came out 0.29 eV above the valence-band top and 1.18 eV below the conduction-band bottom. No positive state was found to be stable in the gap.", "Counting from the valence-band top, the study from r²SCAN+rVV10's energies, in HSE06's gap of 1.5 eV, has (0/−1) shallow, about 0.093 eV from the valence-band top by a hydrogen-like model.", "At a charge of 0, with one unpaired electron, it has 6 Se at 2.58 Å, where Mo had 6 Se at 2.53 Å. At a charge of −1, it has 6 Se at 2.58 Å, where Mo had 6 Se at 2.53 Å.", "At a charge of 0 a carrier has a wide orbital, which in so small a cell gains up to 0.14 eV too much by exchange with itself, so it may be bound that much less.", "The remaining notes are on the crystal's structure and ground state.", "At its size, the gap in r²SCAN+rVV10 is typically 20 to 40% too narrow, by our tests, and can be under half the real one."]}, "run_times": {"this_property": ["Our DFT code, r²SCAN DFPT permittivity and Born charges with their ground state (24 atoms, 75 k-points, further k-points of its own for the field's response): 4.0 min on 4 vCPUs (AMD EPYC 9R45).", "Our DFT code, RPA@r²SCAN dielectric matrix at one q-point with its ground state (24 atoms, 4 k-points, 2,069 empty bands, 150 eV screening cutoff): 87 s on 16 vCPUs (AMD EPYC).", "Our DFT code, DD-RSH-CAM single point (24 atoms, 32 k-points): 3.7 min on 16 vCPUs (AMD EPYC).", "Our DFT code, DD-RSH-CAM's screened stand-in single point with band energies (24 atoms, 32 k-points, bands at 3 k-points): 3.0 min on 32 vCPUs (AMD EPYC).", "Our DFT code, r²SCAN single point, 2 runs (24 atoms): 18 s (32 k-points) and 41 s (108 k-points) on 4 vCPUs (AMD EPYC 9R45).", "Our DFT code, r²SCAN single point with band energies (24 atoms, 32 k-points, bands at 40 k-points): 27 s on 16 vCPUs (AMD EPYC).", "Our DFT code, r²SCAN single point with band energies, 3 runs (24 atoms): from 33 s (32 k-points, bands at 8 k-points) to 36 s (75 k-points, bands at 4 k-points) on 4 vCPUs (AMD EPYC), summing to 1.7 min.", "Our DFT code, HSE06 single point with band energies (24 atoms, 32 k-points, bands at 2 k-points): 2.4 min on 32 vCPUs (AMD EPYC).", "Our DFT code, r²SCAN DFPT Γ-point phonons, permittivity and Born charges with their ground state (24 atoms, 75 k-points, further k-points of its own for the field's response): 4.9 min on 16 vCPUs (AMD EPYC).", "pydefect, finite-size charge corrections, 7 runs: 2 to 3 s each on 4 vCPUs (AMD EPYC), summing to 18 s.", "Its runs, timed or not, include those on the perfect crystal, and the semilocal search for the defect's structures."]}}